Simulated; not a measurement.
{"formula": "C3H10N2TeZn", "space_group": "Pbcm", "property": "band gap under pressure", "method": {"name": "r²SCAN+rVV10, from cells of slightly less and more volume with the shape and atoms relaxed, at 0 K", "program": "dft", "known_error": "In our tests of r²SCAN on nine mostly stiff crystals without moments, the gap's dE/d ln V was on average 1.0 eV from the measured one and its dE/dP 7 meV per GPa, though a soft crystal's error per GPa can be many times that."}, "notes": ["Its molecules, chains or layers are only weakly bound to one another, so the modulus, and any slope per GPa, is rough.", "The slopes leave out spin–orbit coupling, which can change them.", "The remaining notes are on the crystal's structure and ground state.", "The gap in r²SCAN+rVV10 is typically 20 to 30% too narrow, by our tests."], "caution": "Some of these results are doubtful; see the notes after them.", "structure": {"cell": {"a": 9.835, "b": 6.961, "c": 10.195}, "sites": [["N", "8e", 0.2053, 0.0432, 0.108], ["H", "4d", 0.3893, 0.2523, 0.25], ["H", "4d", 0.4812, 0.578, 0.25], ["H", "8e", 0.1765, 0.4966, 0.5151], ["H", "8e", 0.1846, 0.1868, 0.1163], ["H", "8e", 0.3705, 0.6436, 0.6204], ["H", "8e", 0.4078, 0.0752, 0.0399], ["Zn", "4d", 0.0881, 0.9063, 0.25], ["C", "4d", 0.4082, 0.097, 0.25], ["C", "8e", 0.353, 0.0119, 0.1231], ["Te", "4d", 0.154, 0.5469, 0.25]], "relaxed_in": "r²SCAN+rVV10", "starting_structure": "a measured one from the Crystallography Open Database"}, "values": {"gap_slope_with_pressure_meV_per_GPa": 191, "gap_slope_with_log_volume_eV": -2.99, "least_direct_gap_slope_with_log_volume_eV": -2.62, "hydrostatic_bulk_modulus_GPa": 15.7}, "ground_state": {"method": "r²SCAN+rVV10", "program": "dft", "energy_above_hull_meV_per_atom": 51, "band_gap_eV": 3.6, "band_gap_with_spin_orbit_eV": 3.53, "magnetic_order": "none"}, "notes_on_the_results": {"notes": ["With 2% less and more volume (steps of 0.02 in ln V), and the shape and atoms relaxed, the pressure changes by +0.34 and −0.29 GPa, which is a bulk modulus of 15.7 GPa. Each 1% of volume changes a by 0.42%, b by 0.23% and c by 0.35%.", "The r²SCAN+rVV10 gap changes by +61 meV when squeezed and by −59 meV when stretched, so dE/d ln V is −2.99 eV and dE/dP is 190.5 meV per GPa.", "The least direct gap changes by +53 meV when squeezed and by −52 meV when stretched, so its dE/d ln V is −2.62 eV and its dE/dP is 167.0 meV per GPa.", "Its elastic constants didn't settle whether the structure is mechanically stable, and these results are for it with its symmetry kept."]}, "run_times": {"this_property": ["r²SCAN+rVV10 relaxation in a fixed cell, 6 runs (68 atoms, 54 k-points): from 19 s (1 step) to 47 s (7 steps) on 16 vCPUs (AMD EPYC), summing to 3.6 min.", "r²SCAN+rVV10 single point with band energies, 3 runs (68 atoms, 16 k-points, bands at 21 k-points): 16 to 24 s each on 16 vCPUs (AMD EPYC), summing to 57 s.", "Together these used 73 vCPU-minutes."]}}